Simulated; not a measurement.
{"formula": "Sr2Au4Ga3Bi", "space_group": "P-4m2", "property": "optical response and colour of a metal", "method": {"name": "r²SCAN", "program": "dft", "known_error": "In our tests on 21 metals, its reflectance near 633 nm missed the measured one by 4 percentage points in the median, but by 19 to 28 in copper, TiN and AuAl₂, and in an earlier test by 38 in VN."}, "notes": ["The spectrum is that of independent particles, without local fields or spin–orbit coupling. The free electrons' damping isn't calculated, but taken as 0.1 eV. The transitions between bands are smeared by 0.1 eV, and their lifetimes, which would smooth peaks and dips, are left out.", "A reflectance is a flat surface's at normal incidence, and the colour is that of its mirror reflection in daylight. They and ε are means over polarisations. The film is free-standing and has that mean ε, and the sunlight is AM1.5G. The sphere is far smaller than the wavelength, and a value for a range is a mean over photon energy.", "r²SCAN puts the filled d bands of Au too high, so any transitions from them begin too low, in a true metal by some tenths of an eV.", "The lowest plasmon is taken as the first energy at which ε₁ rises through zero with an ε₂ under 2, or under 5 if that zero is sharp. The strongest peak of energy loss can lie far higher. Over 8 eV ε₁ often grazes zero, so the plasmon can be many eV wide, and another zero could have counted. Its energy hasn't been tested against measurement."], "values": {"unscreened_plasma_energy_of_free_electrons_eV": 4.87, "least_unscreened_plasma_energy_over_polarisations_eV": 3.46, "polarisation_of_plasmon_and_onset": "across c", "lowest_plasmon_eV": 12.02, "interband_onset_eV": null, "reflectance_percent": {"450 nm": 52, "550 nm": 61, "633 nm": 62, "650 nm": 63}, "permittivity_at_633_nm": {"ε1": -8.2, "ε2": 16}, "interband_ε2": {"0.5 eV": 80, "0.75 eV": 44, "1 eV": 32, "1.25 eV": 24, "1.5 eV": 19, "2 eV": 16, "3 eV": 9.6, "5 eV": 6.0}, "plasmonic_quality_−ε1/ε2_at_633_nm": 0.51, "colour_CIELAB": {"L*": 82, "a*": -1, "b*": 8, "C*": 8}, "sunlight_absorbed_by_an_opaque_piece_percent": 33, "daylight_through_a_10_nm_film_percent": 32, "width_of_hyperbolic_range_eV": 0.0, "absorption_of_a_small_sphere_in_water_um2_per_um3": {"400 to 700 nm": 23, "700 to 1350 nm": 5.0}, "mean_interband_ε2_from_800_to_2500_nm": 36}, "structure": {"cell": {"a": 4.57, "c": 11.044}, "sites": [["Sr", "2g", 0, 0.5, 0.2362], ["Au", "1a", 0, 0, 0], ["Au", "1b", 0.5, 0.5, 0], ["Au", "2g", 0, 0.5, 0.6587], ["Ga", "1c", 0.5, 0.5, 0.5], ["Ga", "2g", 0, 0.5, 0.8861], ["Bi", "1d", 0, 0, 0.5]], "relaxed_in": "r²SCAN", "starting_structure": "a calculated one from the Alexandria database"}, "ground_state": {"method": "r²SCAN", "program": "dft", "energy_above_hull_meV_per_atom": 46, "magnetic_order": "none"}, "notes_on_the_results": {"notes": ["The free electrons' plasma energy is 4.87 eV (5.4 across c and 3.5 along c). The plasmon is given for light polarised across c, where the crystal conducts best. With the transitions between bands, the lowest plasmon lies at 12.02 eV, where that polarisation's ε₁ rises through zero and ε₂, with the free electrons' part, is 0.96.", "For light polarised across c, the ε₂ of the transitions between bands is already over 1 at 0.3 eV, the lowest energy that is looked at, so no onset is given. A clear window, in which it stays under 1 just above the plasmon, is looked for only where the plasmon lies under 5 eV.", "At 633 nm, depending on the polarisation, it reflects 63% across c and 60% along c, a contrast of 4 points by the unrounded values.", "The absorption of a small sphere of it in water has no strong, clear peak between 0.5 and 5 eV, but rises to 73 μm² per μm³ by 5 eV. The sphere's plasmon needs ε₁ near −3.5 and a small ε₂.", "From 3.85 eV to 4.22 eV, ε₁ is negative for one polarisation and positive for another. But to count as hyperbolic it has to be larger in size than ε₂ in both, and no such range is 0.05 eV wide. Within that stretch it comes nearest at 3.96 eV, where ε is −1.7 + 5.8i across c and 0.14 + 7.4i along c."]}, "run_times": {"this_property": ["r²SCAN single point with independent-particle optics (10 atoms, 256 k-points, 128-point k-mesh for the optics, 153 bands, k·p interpolation between the k-points): 2.0 min on 4 vCPUs (AMD EPYC)."]}}